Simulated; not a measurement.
{"formula": "Ti6PdSb", "space_group": "Pm-3", "property": "surface energy and work function", "of": {"face": "(1 1 0)", "terminations": ["half a plane of PdSb, with 2 Ti at 0.91 Å beneath it as cut", "half a plane of PdSb, with 2 Ti at 0.91 Å beneath it as cut"]}, "method": {"name": "r²SCAN on a slab", "program": "dft", "known_error": "In our r²SCAN tests on four faces of Fe and Ni, work functions were 0.25 to 1.0 eV too low, and Fe's mean surface energy matched measurement; other magnets' are untested."}, "notes": ["The slab was started in the crystal's magnetic order, and no other was tried at the face.", "The surface stress is rough: in our test on one face of a metal, it went from 0.8 to 1.9 N/m with the mesh and the thickness.", "The cut leaves half of one plane on each side, and a face that ends in a whole plane can have very different values.", "The slab's two sides end in the same planes, but their atoms may lie differently, so its energy and stress are their means, and any pair of numbers has one for each.", "The slab is bare and stoichiometric. A learned potential (PET-OMat) chose its cut and starting positions, from which r²SCAN relaxed it, with its middle held. A reconstruction may have been missed, and no other thickness was tried.", "The values leave out spin–orbit coupling."], "caution": "The crystal's structure or ground state is in some doubt; see the notes after the results.", "structure": {"cell": {"a": 5.123}, "sites": [["Ti", "6f", 0.2411, 0, 0.5], ["Pd", "1a", 0, 0, 0], ["Sb", "1b", 0.5, 0.5, 0.5]], "relaxed_in": "r²SCAN", "starting_structure": "a calculated one from the Open Quantum Materials Database", "slab": {"atoms": 64, "thickness_A": 14.5, "surface_cell": {"a": 5.12, "b": 14.49, "gamma": 90.0}}}, "values": {"mean_surface_energy_J_per_m2": 1.92, "work_function_eV": [3.86, 3.9], "mean_tensile_surface_stress_averaged_over_directions_N_per_m": 1.9, "outer_atoms_move_out_from_slab_middle_A": [{"Pd": -0.28, "Sb": 0.05}, {"Pd": -0.24, "Sb": 0.02}]}, "ground_state": {"method": "r²SCAN", "program": "dft", "energy_above_hull_meV_per_atom": 4, "magnetic_order": "antiferromagnetic", "kind_of_order_is_decided_in_this_method": false}, "notes_on_the_results": {"notes": ["The cut breaks 27.0 Ti–Ti (2.47 to 3.14 Å), 16.2 Ti–Pd (2.84 to 2.85 Å) and 16.2 Ti–Sb (2.88 to 2.89 Å) bonds per nm², for the two new faces together.", "Another cut of this face gives 1.93 J/m², as the mean of its two sides.", "Another cut of this face gives 1.92 J/m².", "The remaining notes are on the crystal's structure and ground state.", "The magnetic order is undecided, since the lowest states are too close to rank with confidence. Only some starts reach its moments, and DFT often gives such a metal moments that the real one lacks, so this one's may not be real."]}, "run_times": {"this_property": ["The learned potential PET-OMat, first guess at the structure, which DFT may not use (16 atoms): 7 s on 4 vCPUs (Intel Xeon).", "The learned potential PET-OMat, screening and relaxations of candidate slabs, 4 runs (at most 96 atoms): from 44 s (1 face) to 1.8 min (9 faces) on 16 vCPUs, summing to 5.4 min.", "r²SCAN relaxation in a fixed cell, 7 runs (spin-polarised, cell with vacuum): from 2.9 min (32 atoms, 25 k-points, 5 steps) to 39 min (64 atoms, 20 k-points, 6 steps) on 16 vCPUs (Intel Xeon), summing to 1.9 h.", "r²SCAN single point, 9 runs (spin-polarised): from 2.5 min (32 atoms, 64 k-points, cell with vacuum) to 25 min (64 atoms, 40 k-points, cell with vacuum) on 16 vCPUs (Intel Xeon), summing to 1.7 h.", "r²SCAN single point, 4 runs (spin-polarised): from 5 s (16 atoms, 832 k-points) to 9 s (16 atoms, 880 k-points) on one H100 GPU, summing to 28 s.", "Together these used 59 vCPU-hours and 28 s of an H100.", "These runs were for 7 cuts of its faces together."]}}